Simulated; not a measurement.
{"formula": "LiAgCl4", "space_group": "C2/c", "property": "band gap", "method": {"name": "HSE06, without phonons or spin–orbit coupling, but for the values that name the coupling", "program": "dft", "known_error": "In our one test on a compound with trivalent Cu, Ag or Au, the mixed-valent AgO, HSE06's gap was a few tenths of an eV narrower than the measured one, though it often overstates other metals' gaps between d levels."}, "notes": ["HSE06's band edges were sought on its k-mesh, at points where the ground state's bands lie at or near their edges, and where its own levels pointed to a narrower gap. So a place that symmetry doesn't fix is usually taken from those bands, and is only rough.", "Coordinates of k are in the reciprocal axes of the conventional cell."], "structure": {"cell": {"a": 12.552, "b": 3.787, "c": 12.467, "beta": 117}, "sites": [["Li", "4e", 0, 0.4486, 0.25], ["Ag", "4a", 0, 0, 0], ["Cl", "8f", 0.1148, 0.0371, 0.8975], ["Cl", "8f", 0.1348, 0.3645, 0.1519]], "relaxed_in": "r²SCAN+rVV10", "starting_structure": "a calculated one, made by putting other elements into a structure from the Materials Project or the Crystallography Open Database and relaxing it with the learned potential PET-OMat"}, "values": {"band_gap_eV": 1.66, "gap_type": "indirect", "valence_top_at": "near k = (0.21, 0, −0.03)", "conduction_bottom_at": "zone-boundary point k = (1, 0, 0)", "least_direct_gap_eV": 1.79, "least_direct_gap_at": "zone-boundary point k = (1, 0, 0)", "band_gap_with_spin_orbit_eV": 1.66}, "ground_state": {"method": "r²SCAN+rVV10", "program": "dft", "energy_above_hull_meV_per_atom": 17, "band_gap_eV": 0.85, "magnetic_order": "none"}, "notes_on_the_results": {"notes": ["Spin–orbit coupling doesn't change the gap in r²SCAN on this structure, and so is taken not to change HSE06's.", "In hindsight, the test on AgO probably shows no error of HSE06's."]}, "run_times": {"this_property": ["HSE06 single point with band energies (12 atoms, 64 k-points, bands at 5 k-points): 26 s on 16 vCPUs (Intel Xeon).", "r²SCAN single point, 2 runs (12 atoms): 9 s (36 k-points) and 25 s (180 k-points) on 4 vCPUs (Intel Xeon).", "r²SCAN single point with band energies (12 atoms, 120 k-points, bands at 152 k-points): 20 s on 16 vCPUs (Intel Xeon).", "r²SCAN single point with band energies (12 atoms, 120 k-points, bands at 20 k-points): 32 s on 4 vCPUs (Intel Xeon).", "r²SCAN+SOC single point with band energies (12 atoms, 64 k-points, with a search for the band edges over many further k-points): 10 s on 16 vCPUs (AMD EPYC).", "Together these used 19 vCPU-minutes.", "Of these, the runs added for a study of the band edges with spin–orbit coupling (methods run: r²SCAN, r²SCAN+SOC) used 12 vCPU-minutes.", "A calculation may also rest on runs that weren't added for it."]}}